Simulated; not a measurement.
{"formula": "MgSb2O4", "space_group": "P4_2/mbc", "property": "point defect", "of": {"defect": "Ni on Mg's site"}, "method": {"name": "r²SCAN supercell at one k-point, searched from several starting structures in PBEsol, relaxed in VASP, given its energies by single points in our DFT code, corrected for its size, and set against HSE06's band edges", "program": "VASP 6.6.1 for the supercells' structures, with our DFT code for their energies, our DFT code for the band edges and the permittivity, and pydefect 0.10.1 for the correction", "known_error": "Twenty-nine levels of Ti to Cu, nearly all in tetrahedral semiconductors, were 0.2 eV from measured ones on average, but both in gaps of over 3.5 eV were 0.8 too high; formation energies were 0.5 eV off for Schottky and Frenkel pairs, nearly all in halides, and a like calculation of neutral oxygen vacancies was 0.8 eV off. All those tests but the oxygen vacancies' had VASP's energies for the supercells, and not our DFT code's. The cells weren't relaxed again in our DFT code, which would usually change the energies only slightly. A capture's relaxation and emission peak are more sensitive to that."}, "notes": ["Charges from +2 to −2 were calculated, in a supercell of 56 atoms whose images lie 10.4 Å apart. There, at one mean-value k-point, away from Γ, VASP relaxed 25 defect structures with PBEsol, and then, with r²SCAN, the best at each charge that the defect held. A relaxation stops, often at its first step in the second functional, once it is predicted to gain under 4 meV more in the first or 8 meV in the second, and that gain is counted. One that runs out of steps may have up to 50 meV left. The size correction (after Kumagai and Oba) uses a static permittivity of 8.3 to 10.5 by axis.", "Where Ni has a partly filled d or f shell, its levels are less sure, since r²SCAN misplaces such a shell.", "The remaining notes are on the crystal's structure and ground state.", "The gap in r²SCAN is typically 20 to 30% too narrow, by our tests."], "caution": "Some of these results are doubtful; see the notes after them.", "structure": {"cell": {"a": 8.506, "c": 5.957}, "sites": [["Mg", "4d", 0, 0.5, 0.25], ["Sb", "8h", 0.1651, 0.1751, 0], ["O", "8g", 0.1773, 0.6773, 0.25], ["O", "8h", 0.1341, 0.4002, 0]], "relaxed_in": "r²SCAN", "starting_structure": "a calculated one from the Materials Project"}, "values": {"host_band_gap_eV": 3.42, "stable_charges": [1, 0], "transition_levels": [{"charges": "+1/0", "above_valence_band_eV": 0.75, "below_conduction_band_eV": 2.68}], "formation_energy_with_fermi_level_at_valence_band_top_eV": {"+2": -0.37, "+1": -0.74, "0": 0.0, "-1": 3.71, "-2": 7.68}, "formation_energy_with_fermi_level_in_mid_gap_eV": 0.0, "growth_for_these_energies": {"favours_the_defect": "most", "chemical_potentials_from_elements_at_0_K_eV": {"Ni": -0.39, "Mg": -4.24}, "in_equilibrium_with": ["solid NiSb₂O₄ from the Materials Project"]}, "unpaired_electrons": {"+1": 1, "0": 2}, "capture_of_a_carrier": {"charge_before": 1, "captures": "electron", "zero_phonon_line_eV": 2.68, "relaxation_energy_eV": 0.95, "mean_phonon_energy_meV": 68, "huang_rhys_factor": null, "classical_barrier_to_nonradiative_capture_eV": null, "emission_peak_if_radiative_eV": 1.73, "emission_width_at_300_K_eV": 0.64}}, "ground_state": {"method": "r²SCAN", "program": "our DFT code", "energy_above_hull_meV_per_atom": 0, "magnetic_order": "none"}, "notes_on_the_results": {"notes": ["Aligned by the mean electrostatic potential, HSE06's valence-band top lies 0.44 eV below r²SCAN's, and its conduction-band bottom 0.18 eV above r²SCAN's, whose gap is 2.81 eV with the supercell's settings. These values leave out spin–orbit coupling, which narrows the ground state's gap by 0.02 eV. Unless it is said below, a deep level stays put while those edges move, so its depth changes by that edge's shift.", "The formation energies and levels are from single points in our DFT code with r²SCAN, at the same k-point, on the structures that VASP relaxed: the perfect cell's and the defect's at charges of +2, +1, 0, −1 and −2. The elements' energies are our DFT code's too, as the chemical potentials are. The structures, the spins, the orbitals that decide which states count and the relaxation that follows a capture are VASP's. So are r²SCAN's own gap and band edges above.", "No negative state was found to be stable in the gap (though the crossing (0/−1) lies only 0.29 eV inside the conduction band).", "At a charge of 0, with two unpaired electrons and 86% of the atoms' spin on one Ni, it has 6 O at 2.05 to 2.12 Å, where Mg had 6 O at 2.06 to 2.13 Å. At a charge of +1, with one unpaired electron and 80% of the atoms' spin on one Ni, it has 6 O at 1.91 to 2.13 Å, where Mg had 6 O at 2.06 to 2.13 Å.", "At a charge of +1 the defect can capture an electron from the conduction-band bottom, which frees 2.68 eV. The atoms then move, by 2.4 amu^½ Å in mass-weighted distance, and give 0.95 eV to phonons, so the emission peaks at 1.73 eV. Of that relaxation, 0.25 eV is the correction for the cell's size, mostly for the ions' polarisation beyond it. The motion and its forces are only those within the cell. By the forces that set off that motion, the phonons' mean energy is 68 meV. That makes the band 0.60 eV wide at half its height in the cold, and 0.64 eV at 300 K. The classical barrier to capture and the Huang–Rhys factor are too sensitive to the small forces that were left on the initial structure to be given. Any error in HSE06's gap passes into these energies. Stiff modes rule the phonons' mean energy, so a Huang–Rhys factor made from it would be a lower bound. This isn't the light of a transition within Ni's own d or f shells, which wasn't calculated. In our tests in GaN, this method's emission peaks were 0.15 to 0.9 eV too low.", "O₂ is taken as no richer than at 1000 K and 1 bar, and all else is at 0 K. With the Fermi level less than 0.74 eV above the valence-band top its energy is below zero, so it would form until it had pushed the Fermi level back.", "At a charge of −1 and −2, where it isn't stable, the last carriers may be the band's own, which only so small a cell holds near the defect. An electron that might trap itself beside it wasn't sought. Only the nearest neighbours are listed, so longer bonds may be left out. HSE06 often makes so wide a gap too narrow, by a few tenths of an eV or, in the widest, by over 2 eV, so levels may lie further from one edge or both than is given, and one just inside the true gap may be missed. The edges' error also passes into the formation energies of charged states, and of those with a shallow or localised carrier."]}, "run_times": {"this_property": ["Our DFT code, r²SCAN single point, 7 runs: from 15 s (28 atoms, 24 k-points) to 68 s (56 atoms, 1 k-point, charged cell) on 4 vCPUs (Intel Xeon), summing to 5.8 min.", "Our DFT code, HSE06 single point (28 atoms, 36 k-points): 1.9 min on 16 vCPUs (AMD EPYC).", "Our DFT code, r²SCAN single point with band energies (28 atoms, 54 k-points, bands at 4 k-points): 14 s on 4 vCPUs (Intel Xeon 6975P-C).", "Our DFT code, r²SCAN DFPT Γ-point phonons, permittivity and Born charges with their ground state (28 atoms, 54 k-points, further k-points of its own for the field's response): 5.7 min on 4 vCPUs (AMD EPYC 9R45).", "pydefect, finite-size charge corrections, 28 runs: 2 to 3 s each on 4 vCPUs, summing to 64 s.", "Its runs, timed or not, include those on the perfect crystal, and any on an element, but not those behind its hull of competing phases."]}}